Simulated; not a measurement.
{"formula": "Ba2CdB6O12", "space_group": "R-3", "property": "dielectric response", "method": {"name": "r²SCAN perturbation theory, at 0 K", "program": "dft", "known_error": "In our tests against measurements, in r²SCAN, electronic permittivities of main-group and closed-shell compounds were typically 4% too high (65 crystals), and static ones under 20 were 4% off (85, mostly measured at room temperature)."}, "notes": ["The indices and the reflectance, at normal incidence, hold well below the gap and above the vibrations, and the polarisability is by Clausius and Mossotti's relation. A single permittivity is a mean over directions, and the single index and the reflectance follow from the mean electronic permittivity. The principal indices are listed lowest first, and the birefringence is their spread.", "Tensors have x along a and y in the plane of a and b, and a Born tensor is that of the atom at its site's listed position, with a row for each direction of the field. An element's sites are numbered in the structure's order.", "The listed frequencies are harmonic, at Γ and transverse, with each degenerate set given once. Stability away from Γ wasn't calculated.", "The remaining notes are on the crystal's structure and ground state.", "The gap in r²SCAN is typically 20 to 30% too narrow, by our tests."], "values": {"static_permittivity": 7.39, "electronic_permittivity": 2.88, "ionic_permittivity": 4.51, "refractive_index": 1.7, "principal_refractive_indices": [1.617, 1.736, 1.736], "birefringence": 0.119, "reflectance_below_the_gap": 0.067, "electronic_polarisability_Å3_per_formula_unit": 23.5, "static_permittivity_tensor": [[7.87, 0, 0], [0, 7.87, 0], [0, 0, 6.42]], "electronic_permittivity_tensor": [[3.01, 0, 0], [0, 3.01, 0], [0, 0, 2.62]], "born_charges_e": [{"site": "Ba", "mean": 2.7, "tensor": [[2.79, -0.03, 0], [0.03, 2.79, 0], [0, 0, 2.5]]}, {"site": "Cd", "mean": 2.48, "tensor": [[2.42, -0.16, 0], [0.16, 2.42, 0], [0, 0, 2.6]]}, {"site": "B", "mean": 2.11, "tensor": [[2.44, -0.2, 0.03], [-0.4, 3.07, -0.11], [-0.01, 0.01, 0.81]]}, {"site": "O1", "mean": -1.8, "tensor": [[-2.4, 0.31, 0.08], [0.33, -1.66, 0.08], [-0.01, 0.11, -1.34]]}, {"site": "O2", "mean": -1.62, "tensor": [[-2.54, -0.48, -0.03], [-0.39, -1.59, -0.04], [-0.01, -0.02, -0.73]]}], "infrared_active_frequencies_cm-1": [95, 116, 123, 147, 164, 220, 229, 267, 406, 490, 604, 647, 701, 704, 781, 965, 1117, 1243, 1406, 1507], "permittivity_that_each_adds": [0.13, 0.79, 0.65, 0.0, 1.71, 0.05, 0.05, 0.33, 0.14, 0.0, 0.0, 0.0, 0.0, 0.11, 0.0, 0.02, 0.0, 0.29, 0.23, 0.0], "other_optical_frequencies_cm-1": [89, 97, 134, 142, 142, 194, 219, 323, 404, 485, 602, 640, 683, 750, 782, 972, 1118, 1238, 1405, 1535], "highest_polar_longitudinal_frequency_cm-1": 1520}, "structure": {"cell": {"a": 7.161, "c": 17.268}, "sites": [["Ba", "6c", 0, 0, 0.2092], ["Cd", "3a", 0, 0, 0], ["B", "18f", 0.0478, 0.2187, 0.5861], ["O", "18f", 0.0008, 0.2488, 0.9141], ["O", "18f", 0.0455, 0.211, 0.4119]], "relaxed_in": "r²SCAN", "starting_structure": "a calculated one from the Materials Project"}, "ground_state": {"method": "r²SCAN", "program": "dft", "energy_above_hull_meV_per_atom": 0, "magnetic_order": "none"}, "notes_on_the_results": {"notes": ["Of the 4.51 that the ions add to the mean permittivity, 1.71 comes from the vibration at 164 cm⁻¹ (kinetic energy 53% O, 26% Cd, 11% Ba and 10% B), 0.79 from that at 116 cm⁻¹ (46% O, 38% Ba and 15% B) and 0.65 from that at 123 cm⁻¹ (75% O and 14% Ba). The lowest vibration that adds 0.1 or more is at 95 cm⁻¹ (48% Cd, 32% Ba and 16% O), and adds 0.13. The polar vibrations' mean frequency, weighted by what each adds and taken over inverse squares, is 155 cm⁻¹.", "The lowest optical vibration's kinetic energy is 97% Ba, and the highest one's 75% B and 25% O.", "The structure's symmetry forbids piezoelectricity."]}, "run_times": {"this_property": ["r²SCAN DFPT Γ-point phonons, permittivity and Born charges with their ground state (21 atoms, 50 k-points, further k-points of its own for the field's response): 50 s on 16 vCPUs (Intel Xeon)."]}}